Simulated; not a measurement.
{"formula": "ZnSe", "space_group": "F-43m", "property": "the bulk modulus, at the volume where the RPA's energy is least", "method": {"name": "the RPA on the bulk modulus, starting from the crystal as relaxed in r²SCAN", "program": "VASP 6.6.1; our DFT code", "by_quantity": ["bulk modulus: RPA"], "in_general": "Exact exchange plus correlation in the random-phase approximation (RPA), on r²SCAN's orbitals, at five volumes, without vibrations. The ground state's own method gives the curve's shape. Against measurements listed by Goldzak et al. (2022) and Levämäki et al. (2014), it missed on average by 2% for seven simple insulators, 4% for ten nonmagnetic transition metals and 7% for five soft metals. r²SCAN missed by 3, 8 and 6%. VASP gives the exchange and correlation energies, or our DFT code for a soft metal, and in a check the other repeats them. Our own scripts choose the cells, combine and extrapolate the runs, and fit the curve.", "caveats": ["The error is judged from the energies' scatter and their changes with the settings, and from the error of the volume, on which a modulus depends steeply. It leaves out the RPA's own error."]}, "notes": ["VASP calculated the energy by the RPA, with exact exchange, on r²SCAN's orbitals, at 18.62, 20.58, 22.74, 25.13 and 27.78 Å³ per atom.", "The error is judged from the energies' scatter and their changes with the settings, and from the error of the volume, on which a modulus depends steeply. It leaves out the RPA's own error. The calculations went as far as 125 k-points."], "structure": {"cell": {"a": 5.666}, "sites": [["Zn", "4a", 0, 0, 0], ["Se", "4c", 0.25, 0.25, 0.25]], "relaxed_in": "r²SCAN", "starting_structure": "a measured one from the Crystallography Open Database"}, "values": {"bulk_modulus_by_the_RPA_in_GPa": 69}, "notes_on_the_results": {"notes": ["Bulk modulus by the RPA: 69 ± 5 GPa, at zero pressure and without vibrations. That is at 22.81 Å³ per atom, where its energy is least.", "From the same cells r²SCAN gives 65 GPa, at its own 22.74 Å³ per atom. The two methods' own moduli differ by no more than the error, so this doesn't settle which is the larger.", "At those volumes the RPA's energy lies 241, 59, 0, 44 and 164 meV per atom above the lowest of them, and r²SCAN's figures are 217, 50, 0, 43 and 159.", "r²SCAN's curve is scaled and tilted to fit the RPA's energies, which scatter about it by 1.3 meV per atom. The symmetry is kept, so nothing here tests whether the crystal is stable."], "on_the_method": {"uncertainty_of_the_calculation": {"bulk modulus": "4.5 GPa"}}}, "run_times": {"this_calculation": ["Our DFT code, r²SCAN relaxation in a fixed cell, 5 runs (2 atoms, 9×9×9 k-mesh, 1 step): 2 to 4 s each on 4 vCPUs (Intel Xeon), summing to 15 s."]}}